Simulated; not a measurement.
{"material": "amorphous Hf₀.₉Si₀.₁O₂ on monolayer WS₂", "family": "amorphous insulators on monolayer channels", "design": {"channel": "WS2", "host": "Hf", "guest": "Si", "share": 0.1, "nitrogen": 0}, "what": "one cell of amorphous Hf₀.₉Si₀.₁O₂", "formula": "Hf30O66Si3", "method": "Quenched from the melt with the learned potential PET-MAD, which also gave the vibrations, and relaxed with its cell in r²SCAN (our DFT code). The gap with vibrations is from one snapshot, so its difference from the gap at rest is noisy. A gap is at Γ. It passes over one filled level for every 20 anions, and up to as many empty ones that are spread over fewer than ten atoms. The optical permittivity is from r²SCAN in VASP.", "check_against_measurements": {"summary": "This method failed its check, against 20 barriers for holes by photoemission on MoS₂ and WS₂ of one or more layers. A change of insulator was 1.31 eV off (root mean square), where 0.5 was allowed and predicting no change gives 1.28. The values were 1.0 eV off, and the worst, one each of TiO₂ and ZnO, 2.5 eV. Three changes of channel on silica were 0.95 eV off, against 0.57. Six conduction edges by internal photoemission were from 0.4 eV too low to 1.4 eV too high. These figures are from before hydrogen was tethered to the anions in the melt. The channel's gap, which the barrier for electrons subtracts, is unchecked, as are the density, the permittivity and the bonds.", "properties": {}}, "caveats": ["By our own rule, a cell is partly crystallised if its cations' strongest Bragg peak is over half a perfect crystal's. Glassy ones have 0.15 to 0.4 of it, and some lie between.", "The hybrid's gaps of these glasses can miss those of real films by about 2 eV either way. Silica's is 9.9 eV against a measured 8.9 (Afanas'ev and Stesmans, 2000)."], "quench_ps": 13.8, "partly_crystallised": false, "density_g_cm3": 8.449, "optical_permittivity_zz": 3.996, "gap_ev": {"r2scan": 4.691, "hse06": 5.808, "dielectric_dependent_pbe0": 6.571, "dielectric_dependent_pbe0_with_vibrations": 6.356}, "cations": {"Hf": {"anions_around": 6.5, "median_bond_angstrom": 2.111}, "Si": {"anions_around": 4.0, "median_bond_angstrom": 1.632}}, "largest_force_left_ev_angstrom": 0.061, "structure_from_learned_potential": {"lattice_angstrom": [[10.867, 0.0, 0.0], [0.0, 10.867, 0.0], [0.0, 0.0, 10.867]], "sites_fractional": [["O", 0.6539, 0.422, 0.6425], ["O", 0.8024, 0.8141, 0.2938], ["O", 0.7592, 0.7413, 0.0734], ["Hf", 0.0237, 0.7367, 0.7171], ["Hf", 0.8497, 0.8988, 0.1414], ["O", 0.1709, 0.0526, 0.2724], ["Hf", 0.7394, 0.0209, 0.6612], ["Hf", 0.8235, 0.1907, 0.2907], ["O", 0.453, 0.7129, 0.9001], ["O", 0.3301, 0.9355, 0.5186], ["Hf", 0.1277, 0.8153, 0.9863], ["O", 0.1378, 0.0702, 0.5017], ["O", 0.2368, 0.3962, 0.8966], ["Hf", 0.3438, 0.0274, 0.9827], ["O", 0.4429, 0.3287, 0.808], ["O", 0.1312, 0.0134, 0.0012], ["O", 0.7347, 0.9543, 0.0008], ["Si", 0.3402, 0.7579, 0.8216], ["O", 0.5065, 0.951, 0.0782], ["O", 0.9203, 0.0652, 0.1456], ["Hf", 0.3542, 0.4371, 0.3654], ["Hf", 0.3298, 0.1091, 0.4207], ["O", 0.275, 0.1146, 0.821], ["O", 0.424, 0.998, 0.2995], ["O", 0.156, 0.6886, 0.5828], ["O", 0.4132, 0.3922, 0.1854], ["O", 0.0449, 0.8912, 0.8262], ["O", 0.5558, 0.5399, 0.3073], ["Hf", 0.6734, 0.6793, 0.2492], ["O", 0.7348, 0.6371, 0.4292], ["Hf", 0.5989, 0.9739, 0.4035], ["O", 0.1517, 0.6328, 0.083], ["Hf", 0.6083, 0.4044, 0.1887], ["O", 0.7586, 0.9254, 0.5005], ["Hf", 0.6307, 0.3319, 0.8154], ["Hf", 0.284, 0.2912, 0.7115], ["Hf", 0.4032, 0.9902, 0.6917], ["O", 0.6031, 0.6861, 0.6404], ["O", 0.2839, 0.8941, 0.8533], ["Hf", 0.3076, 0.7513, 0.5084], ["O", 0.5596, 0.9788, 0.5951], ["O", 0.5248, 0.1472, 0.4289], ["Hf", 0.6293, 0.2706, 0.5197], ["Hf", 0.824, 0.589, 0.9787], ["Hf", 0.5891, 0.5566, 0.5136], ["Hf", 0.9852, 0.1822, 0.5564], ["O", 0.9565, 0.09, 0.3807], ["O", 0.0109, 0.8114, 0.1307], ["O", 0.7925, 0.1735, 0.5013], ["O", 0.7777, 0.4266, 0.8916], ["O", 0.2484, 0.4159, 0.5802], ["O", 0.5015, 0.9689, 0.852], ["O", 0.9735, 0.6816, 0.9061], ["O", 0.8467, 0.6808, 0.6575], ["O", 0.9897, 0.6305, 0.4004], ["O", 0.6985, 0.6643, 0.8609], ["Hf", 0.597, 0.8166, 0.9613], ["Hf", 0.1105, 0.5288, 0.9108], ["O", 0.9769, 0.8569, 0.5925], ["O", 0.3623, 0.1599, 0.606], ["Hf", 0.8655, 0.3009, 0.0076], ["O", 0.9142, 0.0883, 0.7083], ["O", 0.0077, 0.2034, 0.9479], ["O", 0.7284, 0.1956, 0.9145], ["O", 0.2816, 0.2732, 0.3657], ["O", 0.4915, 0.3881, 0.4794], ["O", 0.7223, 0.8678, 0.7637], ["O", 0.2743, 0.7627, 0.3171], ["O", 0.9692, 0.4608, 0.0072], ["O", 0.283, 0.8662, 0.0836], ["O", 0.7239, 0.2528, 0.1333], ["O", 0.7003, 0.3267, 0.346], ["O", 0.6431, 0.1848, 0.6915], ["O", 0.0545, 0.5324, 0.726], ["O", 0.7439, 0.5234, 0.1451], ["O", 0.6994, 0.0461, 0.2484], ["O", 0.5624, 0.3955, 0.0018], ["Hf", 0.3837, 0.3316, 0.0036], ["Hf", 0.0743, 0.081, 0.8251], ["O", 0.0453, 0.8588, 0.3646], ["O", 0.2623, 0.1972, 0.0697], ["O", 0.1933, 0.5347, 0.3589], ["O", 0.3788, 0.7845, 0.6813], ["Hf", 0.0918, 0.1518, 0.1286], ["O", 0.5514, 0.8035, 0.3476], ["Hf", 0.1119, 0.6874, 0.2662], ["Hf", 0.6389, 0.0994, 0.0534], ["Si", 0.0784, 0.0021, 0.3795], ["Hf", 0.8771, 0.7713, 0.465], ["O", 0.5364, 0.7244, 0.1228], ["O", 0.9597, 0.2821, 0.1854], ["O", 0.4113, 0.6065, 0.4843], ["O", 0.9905, 0.3546, 0.5059], ["Hf", 0.4149, 0.838, 0.2106], ["O", 0.2093, 0.6849, 0.8459], ["O", 0.4768, 0.1692, 0.002], ["Si", 0.7178, 0.7225, 0.7231], ["Hf", 0.0937, 0.5027, 0.5329], ["O", 0.107, 0.2224, 0.7]]}, "structure_after_r2scan": {"lattice_angstrom": [[10.852, -0.023, 0.064], [-0.023, 11.027, 0.046], [0.064, 0.046, 10.667]], "sites_fractional": [["O", 0.6519, 0.4174, 0.6425], ["O", 0.7946, 0.8177, 0.295], ["O", 0.7649, 0.7431, 0.0701], ["Hf", 0.0271, 0.7394, 0.7158], ["Hf", 0.8511, 0.8995, 0.1411], ["O", 0.1713, 0.0497, 0.2758], ["Hf", 0.7351, 0.0187, 0.6672], ["Hf", 0.8228, 0.1899, 0.294], ["O", 0.4567, 0.7228, 0.9001], ["O", 0.3326, 0.9378, 0.5144], ["Hf", 0.1294, 0.818, 0.986], ["O", 0.1352, 0.0667, 0.5088], ["O", 0.2373, 0.3987, 0.899], ["Hf", 0.347, 0.0297, 0.9827], ["O", 0.4421, 0.3254, 0.8067], ["O", 0.1325, 0.0138, 0.002], ["O", 0.7389, 0.958, 0.9984], ["Si", 0.3438, 0.7632, 0.8195], ["O", 0.5106, 0.9493, 0.0743], ["O", 0.9207, 0.0648, 0.1461], ["Hf", 0.3459, 0.4324, 0.3721], ["Hf", 0.3283, 0.1074, 0.4139], ["O", 0.2756, 0.1152, 0.8189], ["O", 0.4246, 0.9983, 0.2918], ["O", 0.1608, 0.6929, 0.5786], ["O", 0.413, 0.3905, 0.1881], ["O", 0.048, 0.8915, 0.8259], ["O", 0.5563, 0.5401, 0.3073], ["Hf", 0.6726, 0.6788, 0.2472], ["O", 0.7331, 0.6371, 0.4289], ["Hf", 0.5956, 0.9714, 0.4042], ["O", 0.152, 0.6355, 0.0837], ["Hf", 0.608, 0.4038, 0.1917], ["O", 0.757, 0.9256, 0.5049], ["Hf", 0.6321, 0.3305, 0.8176], ["Hf", 0.2838, 0.2917, 0.7084], ["Hf", 0.3984, 0.9953, 0.6904], ["O", 0.6012, 0.679, 0.6395], ["O", 0.2871, 0.8983, 0.8478], ["Hf", 0.3159, 0.7514, 0.5069], ["O", 0.5596, 0.9829, 0.5953], ["O", 0.5242, 0.1446, 0.4226], ["Hf", 0.6237, 0.2659, 0.5204], ["Hf", 0.8253, 0.5872, 0.9773], ["Hf", 0.5875, 0.5505, 0.5123], ["Hf", 0.9835, 0.1835, 0.558], ["O", 0.9566, 0.0892, 0.3834], ["O", 0.0114, 0.8129, 0.1314], ["O", 0.7905, 0.1732, 0.5017], ["O", 0.781, 0.425, 0.8896], ["O", 0.2457, 0.4142, 0.5724], ["O", 0.504, 0.9786, 0.8477], ["O", 0.9759, 0.6813, 0.9058], ["O", 0.8463, 0.6827, 0.6575], ["O", 0.9867, 0.632, 0.4047], ["O", 0.6967, 0.6558, 0.8618], ["Hf", 0.6034, 0.8213, 0.9561], ["Hf", 0.1145, 0.5324, 0.9137], ["O", 0.9747, 0.8572, 0.5933], ["O", 0.3616, 0.1633, 0.6009], ["Hf", 0.8689, 0.3015, 0.0076], ["O", 0.9126, 0.0857, 0.7106], ["O", 0.0105, 0.2034, 0.9482], ["O", 0.7335, 0.1963, 0.9153], ["O", 0.2748, 0.2699, 0.3627], ["O", 0.4883, 0.3835, 0.4792], ["O", 0.7119, 0.8593, 0.7677], ["O", 0.2737, 0.7623, 0.3157], ["O", 0.9711, 0.4615, 0.0074], ["O", 0.2853, 0.8673, 0.0805], ["O", 0.7245, 0.2536, 0.1358], ["O", 0.7011, 0.3286, 0.3498], ["O", 0.6418, 0.1827, 0.6946], ["O", 0.0573, 0.5362, 0.725], ["O", 0.742, 0.5248, 0.1444], ["O", 0.7, 0.046, 0.249], ["O", 0.5637, 0.3933, 0.001], ["Hf", 0.3842, 0.3297, 0.005], ["Hf", 0.0744, 0.0806, 0.8247], ["O", 0.04, 0.8598, 0.364], ["O", 0.2639, 0.1945, 0.0695], ["O", 0.1895, 0.5345, 0.3555], ["O", 0.3865, 0.7889, 0.6779], ["Hf", 0.0919, 0.1504, 0.1304], ["O", 0.5439, 0.8021, 0.3535], ["Hf", 0.1116, 0.6881, 0.2682], ["Hf", 0.6415, 0.0996, 0.0555], ["Si", 0.0762, 0.9997, 0.3853], ["Hf", 0.8722, 0.7724, 0.4663], ["O", 0.5396, 0.7269, 0.1223], ["O", 0.9612, 0.2797, 0.1879], ["O", 0.4089, 0.6006, 0.4879], ["O", 0.9897, 0.3549, 0.5076], ["Hf", 0.4162, 0.8376, 0.2085], ["O", 0.2136, 0.6895, 0.8453], ["O", 0.48, 0.1698, 0.0064], ["Si", 0.7144, 0.7161, 0.723], ["Hf", 0.0883, 0.5043, 0.5319], ["O", 0.1068, 0.2232, 0.7004]]}, "run_times": ["r²SCAN and HSE06 on the channel in our DFT code, 2 runs (3 to 12 atoms): 22 to 28 s each on 16 vCPUs (AMD EPYC, Intel Xeon).", "melt, quench and vibrations of the glass with PET-MAD, 6 runs (99 atoms): 1,576 to 2,757 s each on 4 vCPUs (AMD EPYC).", "r²SCAN relaxation of the glass in our DFT code, 6 runs (99 atoms): 158 to 299 s each on 16 vCPUs (AMD EPYC, Intel Xeon).", "levels of the glass in our DFT code, once with HSE06 and twice with dielectric-dependent PBE0, 6 runs (99 atoms): 419 to 753 s each on 16 vCPUs (AMD EPYC, Intel Xeon).", "melt and quench of the film with PET-MAD, 16 runs (123 atoms): 737 to 2,348 s each on 4 vCPUs (AMD EPYC, Intel Xeon).", "relaxation of the sheet on the film with PET-MAD and D3, 16 runs (159 atoms): 462 to 826 s each on 4 vCPUs (AMD EPYC).", "r²SCAN+rVV10 relaxation of the stack in our DFT code, 16 runs (159 atoms): 73 to 195 s each on 16 vCPUs (AMD EPYC, Intel Xeon)."]}